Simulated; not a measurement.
{"formula": "BiCuF6", "space_group": "R-3", "property": "relaxed structure and formation energy", "method": {"name": "r²SCAN", "program": "dft", "known_error": "On oxides and halides in our tests, it missed measured formation enthalpies by 0.07 eV per atom and volumes by 1% on average. Its competing phases and elements may have used any of our builds. Put on one zero, their energies agreed within 0.13 meV per atom in nine of ten, but about one magnetic run in fifty ended in another state."}, "notes": ["DFT took every step of the relaxation. No distortion of lower symmetry was looked for, except any that an order of spins or orbitals brings, so the crystal may be unstable against one.", "The values with spin–orbit coupling rest on a further run, with no atom moved and the spins started along c. All the others leave it out. In our tests on four compounds of Pb, formation energies lay 0.12 eV per atom below measured enthalpies on average without the coupling, and 0.03 below with it.", "The hull is built from a list of measured and predicted phases of these elements, in the same method. Most of those were relaxed by a learned potential and then loosely by DFT, which in a few left the potential's cell as it was.", "In our tests the cohesive energies of 22 transition metals missed by 0.4 eV per atom on average, and a compound carries its elements' errors in proportion.", "Without spin–orbit coupling, which lowers free atoms of Tl, Pb, Bi and Po, the cohesive energy is too high.", "The formation energy is relative to rhombohedral Bi, fcc Cu and F₂ molecules.", "Its gap is called direct or indirect in the zone of the magnetic cell, which is twice as large as the crystal's primitive cell and folds its bands.", "r²SCAN can choose the wrong magnetic order, or give one to a crystal that really has none."], "caution": "Some of these results are doubtful; see the notes after them.", "values": {"formation_energy_eV_per_atom": -2.106, "energy_above_hull_meV_per_atom": 31, "cohesive_energy_eV_per_atom": 3.54, "band_gap_eV": 0.96, "gap_is_direct": false, "least_direct_gap_eV": 0.98, "density_g_per_cm3": 5.6, "volume_Å3_per_atom": 14.34, "magnetic_order": "antiferromagnetic", "kind_of_order_is_decided_in_this_method": true, "net_moment_μB_per_formula_unit": 0.0, "formation_energy_with_spin_orbit_eV_per_atom": -2.03, "band_gap_with_spin_orbit_eV": 0.92, "dimensions_of_bonding": 3, "is_polar": false, "nearest_neighbours_Å": {"Cu–F": 1.89, "Bi–F": 2.25}, "neighbours": {"Bi": "6 F at 2.25 Å [BiF₆ octahedron]", "Cu": "6 F at 1.89 Å [CuF₆ octahedron]", "F": "1 Cu at 1.89 Å and 1 Bi at 2.25 Å (Cu–F–Bi 138°)"}, "shortest_distances_of_other_pairs_Å": {"Bi–Cu": 3.87}, "lowest_mixture_of_other_formulas": [{"formula": "BiF3", "space_group": "Pnma", "share_of_atoms": 0.5, "formation_energy_eV_per_atom": -2.612, "structure_is_from": "the Materials Project"}, {"formula": "CuF3", "space_group": "R-3c", "share_of_atoms": 0.5, "formation_energy_eV_per_atom": -1.662, "structure_is_from": "our own calculations"}], "energy_above_that_mixture_meV_per_atom": 31}, "structure": {"cell": {"a": 5.244, "c": 14.45}, "sites": [["Bi", "3a", 0, 0, 0], ["Cu", "3b", 0, 0, 0.5], ["F", "18f", 0.0365, 0.3773, 0.2432]], "relaxed_in": "r²SCAN", "before_relaxation": {"source": "a calculated one, made by putting other elements into a structure from the Materials Project or the Crystallography Open Database and relaxing it with the learned potential PET-OMat", "space_group": "R-3", "cell": {"a": 5.625, "c": 14.53}, "sites": [["Bi", "3a", 0, 0, 0], ["Cu", "3b", 0, 0, 0.5], ["F", "18f", 0.0244, 0.4211, 0.2446]]}}, "notes_on_the_results": {"notes": ["Through its 6 F, Bi shares corners with 6 Cu. Through its 6 F, Cu shares corners with 6 Bi.", "Another structure of this formula, one from OQMD in space group Fm-3m, lies 13 meV per atom above the crystal.", "In its magnetic order, a distortion strains the crystal by up to 0.3%, which is averaged out in the structure that is given.", "Without a U, the gap in r²SCAN of a compound with moments on an open d shell can be several times too narrow."]}, "run_times": {"relaxation_and_ground_state": ["The learned potential PET-MAD, first guess at the structure, which DFT may not use (8 atoms): 13 s on 4 vCPUs (Intel Xeon).", "r²SCAN single point, 13 runs: from 8 s (8 atoms, 4×4×4 k-mesh, spin-polarised) to 15 s (16 atoms, 98 k-points, spin-polarised, light settings) on 4 vCPUs (AMD EPYC), summing to 2.4 min.", "r²SCAN single point, 14 runs (spin-polarised): from 6 s (16 atoms, 108 k-points, light settings) to 17 s (16 atoms, 168 k-points) on 16 vCPUs (AMD EPYC), summing to 2.3 min.", "r²SCAN relaxation, 10 runs (spin-polarised): from 7 s (8 atoms, 196 k-points, 2 steps) to 20 s (16 atoms, 75 k-points, 9 steps) on 16 vCPUs (AMD EPYC), summing to 2.0 min.", "r²SCAN relaxation (8 atoms, 98 k-points, spin-polarised, 2 steps): 9 s on 4 vCPUs (AMD EPYC).", "r²SCAN single point with band energies, 4 runs (16 atoms, spin-polarised): from 8 s (60 k-points, bands at 11 k-points) to 43 s (168 k-points, bands at 285 k-points) on 16 vCPUs (AMD EPYC), summing to 95 s.", "r²SCAN+SOC single point with band energies (16 atoms, 60 k-points, bands at 11 k-points): 83 s on 16 vCPUs (AMD EPYC).", "Together these used 2.1 vCPU-hours."]}}